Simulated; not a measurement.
{"formula": "Ca4AsS2Cl", "space_group": "I4/mmm", "property": "relaxed structure and formation energy", "method": {"name": "r²SCAN", "program": "dft", "known_error": "On compounds other than oxides and halides in our tests, it missed measured formation enthalpies by 0.06 eV per atom and volumes by 1.6% on average. Its competing phases and elements may have used any of our builds. Put on one zero, their energies agreed within 0.13 meV per atom in nine of ten, but about one magnetic run in fifty ended in another state."}, "notes": ["A learned potential took the relaxation's first steps, and DFT finished it. No distortion of lower symmetry was looked for, except any that an order of spins or orbitals brings, so the crystal may be unstable against one.", "The hull is built from a list of measured and predicted phases of these elements, in the same method. Most of those were relaxed by a learned potential and then loosely by DFT, which in a few left the potential's cell as it was.", "A label such as Ca1 counts that element's sites, in the structure's order.", "Our list of phases has no other structure of this formula, so none was compared.", "The gap in r²SCAN is typically 20 to 30% too narrow, by our tests."], "values": {"formation_energy_eV_per_atom": -2.187, "energy_above_hull_meV_per_atom": 20, "cohesive_energy_eV_per_atom": 4.49, "band_gap_eV": 1.73, "gap_is_direct": false, "least_direct_gap_eV": 1.76, "density_g_per_cm3": 2.85, "volume_Å3_per_atom": 24.36, "magnetic_order": "none", "dimensions_of_bonding": 3, "is_polar": false, "nearest_neighbours_Å": {"Ca–As": 2.81, "Ca–Cl": 2.89, "Ca–S": 2.89}, "neighbours": {"Ca1": "2 As at 2.89 Å, 2 Cl at 2.89 Å and 2 S at 2.93 Å [CaAs₂Cl₂S₂ octahedron]", "Ca2": "1 As at 2.81 Å, 4 S at 2.89 Å and 1 Cl at 3.04 Å [CaAsS₄Cl octahedron]", "As": "6 Ca (2 at 2.81 and 4 at 2.89 Å)", "S": "6 Ca (4 at 2.89 and 2 at 2.93 Å)", "Cl": "6 Ca (4 at 2.89 and 2 at 3.04 Å)"}, "lowest_mixture_of_other_formulas": [{"formula": "CaS", "space_group": "Fm-3m", "share_of_atoms": 0.5, "formation_energy_eV_per_atom": -2.461, "structure_is_from": "the Materials Project"}, {"formula": "Ca2AsCl", "space_group": "I4_1/amd", "share_of_atoms": 0.5, "formation_energy_eV_per_atom": -1.953, "structure_is_from": "our own calculations"}], "energy_above_that_mixture_meV_per_atom": 20}, "structure": {"cell": {"a": 5.771, "c": 11.702}, "sites": [["Ca", "4c", 0, 0.5, 0], ["Ca", "4e", 0, 0, 0.2403], ["As", "2a", 0, 0, 0], ["S", "4d", 0, 0.5, 0.25], ["Cl", "2b", 0, 0, 0.5]], "relaxed_in": "r²SCAN", "before_relaxation": {"source": "a calculated one from the Alexandria database", "space_group": "I4/mmm", "cell": {"a": 5.797, "c": 11.765}, "sites": [["Ca", "4c", 0, 0.5, 0], ["Ca", "4e", 0, 0, 0.2401], ["As", "2a", 0, 0, 0], ["S", "4d", 0, 0.5, 0.25], ["Cl", "2b", 0, 0, 0.5]]}}, "notes_on_the_results": {"notes": ["Through its 2 As, 2 S and 2 Cl, Ca1 shares edges with 12 Ca, and corners with 6 Ca (Ca–Cl/As/S–Ca 180°). Through its 1 As, 4 S and 1 Cl, Ca2 shares edges with 12 Ca, and corners with 6 Ca (Ca–As/S/Cl–Ca 175 to 180°).", "The formation energy is relative to fcc Ca, black As (not its usual form), orthorhombic S₈ and Cl₂ molecules.", "No moments survive from a start with parallel spins.", "The band gap is indirect, from the zone-boundary point k = (0, 0, 1) to Γ. The least direct gap lies at the zone-boundary point k = (0, 0, 1). Here k is in the reciprocal axes of the conventional cell."]}, "run_times": {"relaxation_and_ground_state": ["The learned potential PET-MAD, first guess at the structure, which DFT may not use (8 atoms): 10 s on 4 vCPUs (Intel Xeon).", "r²SCAN single point, 2 runs (8 atoms): 5 s (200 k-points) and 6 s (75 k-points, spin-polarised) on 4 vCPUs (Intel Xeon).", "r²SCAN relaxation (8 atoms, 75 k-points, 5 steps): 23 s on 4 vCPUs (Intel Xeon).", "r²SCAN single point with band energies, 2 runs (8 atoms, 75 k-points): 19 s (bands at 19 k-points) and 20 s (bands at 49 k-points) on 4 vCPUs (Intel Xeon).", "Together these used 5.5 vCPU-minutes."]}}